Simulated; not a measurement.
{"material": "amorphous HfMgO₃ on Ge₇Sn", "family": "amorphous insulators on silicon, germanium and other cubic channels", "design": {"channel": "Ge7Sn", "host": "Mg", "guest": "Hf", "share": 0.5, "nitrogen": 0}, "what": "one cell of amorphous HfMgO₃", "formula": "Hf22Mg22O66", "method": "Quenched from the melt with the learned potential PET-MAD, which also gave the vibrations, and relaxed with its cell in r²SCAN (our DFT code). The gap with vibrations is from one snapshot, so its difference from the gap at rest is noisy. A gap is at Γ. It passes over one filled level for every 20 anions, and up to as many empty ones that are spread over fewer than ten atoms. The optical permittivity is from r²SCAN in VASP.", "check_against_measurements": {"summary": "This method failed its check, against internal photoemission from one group on 12 channels and photoemission from seven groups on silicon. Between channels, a change in the insulator's conduction edge over the channel's valence edge was 0.68 eV off (root mean square), where 0.5 was allowed and predicting no change gives 0.70. A change of insulator was 0.69 eV off for electrons, against 0.64, and 0.87 for holes, against 0.92. Without silica, both were about twice as far off as predicting no change. Against internal photoemission, the conduction edges of insulators other than silica lay 0.5 eV too low on silicon, on average, and 0.5 eV too high on germanium. Barriers for holes were 0.7 eV too high on average, and Al₂O₃'s and HfO₂'s on silicon 0.9 to 2.3 eV too high. Nine of the alloy channels weren't compared, SiGe among them. The channel's gap, which the barrier for electrons subtracts, is unchecked, as are the density, the permittivity and the bonds.", "properties": {}}, "caveats": ["By our own rule, a cell is partly crystallised if its cations' strongest Bragg peak is over half a perfect crystal's. Glassy ones have 0.15 to 0.4 of it, and some lie between.", "The hybrid's gaps of these glasses can miss those of real films by about 2 eV either way. Silica's is 9.9 eV against a measured 8.9 (Afanas'ev and Stesmans, 2000)."], "quench_ps": 13.8, "partly_crystallised": false, "density_g_cm3": 6.685, "optical_permittivity_zz": 3.575, "gap_ev": {"r2scan": 4.525, "hse06": 5.537, "dielectric_dependent_pbe0": 6.562, "dielectric_dependent_pbe0_with_vibrations": 6.105}, "cations": {"Hf": {"anions_around": 6.227, "median_bond_angstrom": 2.103}, "Mg": {"anions_around": 4.682, "median_bond_angstrom": 2.029}}, "largest_force_left_ev_angstrom": 0.035, "structure_from_learned_potential": {"lattice_angstrom": [[11.116, 0.0, 0.0], [0.0, 11.116, 0.0], [0.0, 0.0, 11.116]], "sites_fractional": [["O", 0.9554, 0.6067, 0.4883], ["Hf", 0.0763, 0.9911, 0.2332], ["O", 0.5994, 0.2269, 0.8146], ["O", 0.8006, 0.7986, 0.139], ["Hf", 0.4609, 0.2172, 0.6921], ["O", 0.0993, 0.635, 0.0749], ["Hf", 0.932, 0.7263, 0.0325], ["O", 0.4558, 0.1633, 0.5227], ["O", 0.3605, 0.3732, 0.0022], ["Mg", 0.7673, 0.146, 0.1148], ["O", 0.1054, 0.77, 0.6058], ["Mg", 0.812, 0.9128, 0.2811], ["O", 0.3027, 0.2742, 0.2062], ["Mg", 0.6874, 0.8529, 0.0135], ["O", 0.4239, 0.0548, 0.3155], ["O", 0.1147, 0.1957, 0.9593], ["O", 0.9763, 0.8866, 0.3374], ["Mg", 0.7199, 0.6568, 0.2539], ["Hf", 0.7266, 0.4287, 0.0531], ["O", 0.9094, 0.1137, 0.8608], ["O", 0.3292, 0.5455, 0.2152], ["Hf", 0.114, 0.1015, 0.5058], ["Hf", 0.9061, 0.1319, 0.6778], ["O", 0.3265, 0.3498, 0.6926], ["Mg", 0.3768, 0.2296, 0.3666], ["O", 0.5567, 0.7442, 0.0124], ["O", 0.2187, 0.2391, 0.4459], ["O", 0.0779, 0.7104, 0.8621], ["Hf", 0.3537, 0.6238, 0.3804], ["Mg", 0.1874, 0.3491, 0.5749], ["O", 0.5691, 0.9563, 0.4824], ["O", 0.0146, 0.9848, 0.638], ["Mg", 0.1122, 0.5499, 0.796], ["O", 0.5583, 0.3762, 0.6437], ["O", 0.5296, 0.3078, 0.3343], ["Mg", 0.9429, 0.457, 0.2328], ["O", 0.9057, 0.8821, 0.9096], ["Mg", 0.5664, 0.7817, 0.4414], ["O", 0.1813, 0.6801, 0.3886], ["Hf", 0.7944, 0.6898, 0.5192], ["O", 0.4996, 0.6109, 0.7736], ["Hf", 0.1312, 0.6026, 0.5464], ["Mg", 0.7706, 0.9917, 0.8512], ["O", 0.271, 0.4898, 0.4866], ["O", 0.4872, 0.5586, 0.4902], ["O", 0.8594, 0.748, 0.6884], ["O", 0.8281, 0.5563, 0.1491], ["Mg", 0.6241, 0.9276, 0.6525], ["Hf", 0.3024, 0.9957, 0.776], ["O", 0.9345, 0.0568, 0.1279], ["O", 0.2511, 0.5921, 0.6937], ["O", 0.2572, 0.013, 0.6037], ["O", 0.7463, 0.0884, 0.2916], ["Hf", 0.4085, 0.5137, 0.6453], ["Mg", 0.1806, 0.2785, 0.8071], ["O", 0.7577, 0.0368, 0.6835], ["O", 0.8507, 0.3069, 0.172], ["O", 0.6288, 0.2767, 0.0789], ["O", 0.7405, 0.7854, 0.3799], ["O", 0.0497, 0.1508, 0.3118], ["O", 0.9321, 0.1402, 0.4962], ["O", 0.3278, 0.6208, 0.9809], ["Mg", 0.995, 0.3271, 0.9978], ["Hf", 0.8833, 0.4327, 0.5306], ["O", 0.3273, 0.8117, 0.1304], ["O", 0.5274, 0.6905, 0.2871], ["Hf", 0.2093, 0.7791, 0.9849], ["Mg", 0.5701, 0.1484, 0.9699], ["Hf", 0.7129, 0.365, 0.7698], ["O", 0.2059, 0.047, 0.1152], ["O", 0.1382, 0.9415, 0.8564], ["O", 0.9857, 0.3763, 0.3851], ["O", 0.0674, 0.8643, 0.0775], ["O", 0.8518, 0.3071, 0.67], ["O", 0.0856, 0.3935, 0.1504], ["Hf", 0.0234, 0.0299, 0.971], ["Mg", 0.3676, 0.9801, 0.1671], ["Hf", 0.7082, 0.6621, 0.7796], ["Mg", 0.1433, 0.3009, 0.2933], ["O", 0.8222, 0.6522, 0.9167], ["O", 0.1288, 0.4249, 0.9104], ["O", 0.6923, 0.0286, 0.0035], ["Mg", 0.5906, 0.1233, 0.3844], ["O", 0.6492, 0.4891, 0.8863], ["O", 0.3218, 0.1657, 0.8334], ["O", 0.769, 0.5258, 0.6645], ["O", 0.3862, 0.7952, 0.4539], ["O", 0.4726, 0.0155, 0.717], ["Hf", 0.2147, 0.4914, 0.0677], ["Hf", 0.2882, 0.1988, 0.0409], ["Hf", 0.0065, 0.8361, 0.7426], ["Mg", 0.1056, 0.8292, 0.4387], ["O", 0.7439, 0.5415, 0.4238], ["O", 0.5561, 0.5099, 0.102], ["O", 0.6536, 0.8381, 0.8233], ["O", 0.0533, 0.4592, 0.6354], ["O", 0.4269, 0.0914, 0.0442], ["O", 0.6423, 0.7435, 0.6046], ["Hf", 0.8699, 0.2168, 0.3429], ["Hf", 0.3885, 0.9763, 0.4741], ["O", 0.1958, 0.9733, 0.3866], ["O", 0.1013, 0.2101, 0.6607], ["Hf", 0.4497, 0.6714, 0.1275], ["Mg", 0.4813, 0.3559, 0.1695], ["Mg", 0.6089, 0.4165, 0.4517], ["Mg", 0.4869, 0.7702, 0.8537], ["O", 0.3381, 0.8449, 0.8677], ["Mg", 0.4739, 0.502, 0.9299], ["O", 0.7623, 0.3109, 0.4488], ["O", 0.8328, 0.3589, 0.9228]]}, "structure_after_r2scan": {"lattice_angstrom": [[11.048, -0.258, -0.087], [-0.258, 11.079, -0.166], [-0.087, -0.166, 11.206]], "sites_fractional": [["O", 0.9629, 0.6158, 0.4917], ["Hf", 0.069, 0.9865, 0.2369], ["O", 0.6047, 0.2148, 0.808], ["O", 0.8058, 0.7999, 0.1252], ["Hf", 0.4626, 0.2185, 0.6921], ["O", 0.1051, 0.6293, 0.0666], ["Hf", 0.9292, 0.705, 0.0334], ["O", 0.4575, 0.1644, 0.5246], ["O", 0.3536, 0.3669, 0.0046], ["Mg", 0.7599, 0.1435, 0.1238], ["O", 0.1181, 0.7803, 0.6113], ["Mg", 0.8062, 0.9118, 0.2699], ["O", 0.305, 0.2699, 0.2155], ["Mg", 0.7058, 0.8492, 0.9904], ["O", 0.4203, 0.0467, 0.3241], ["O", 0.13, 0.1895, 0.9598], ["O", 0.9661, 0.8776, 0.3408], ["Mg", 0.7065, 0.6632, 0.2066], ["Hf", 0.7187, 0.4201, 0.0623], ["O", 0.9179, 0.1424, 0.8741], ["O", 0.3307, 0.5382, 0.211], ["Hf", 0.1147, 0.1008, 0.5096], ["Hf", 0.915, 0.1448, 0.6846], ["O", 0.3331, 0.3568, 0.7045], ["Mg", 0.3759, 0.221, 0.3713], ["O", 0.561, 0.7512, 0.0208], ["O", 0.2192, 0.2422, 0.4531], ["O", 0.0628, 0.7046, 0.8597], ["Hf", 0.3549, 0.6249, 0.3787], ["Mg", 0.1861, 0.3542, 0.5836], ["O", 0.5775, 0.9621, 0.4783], ["O", 0.015, 0.9919, 0.646], ["Mg", 0.1154, 0.5469, 0.7958], ["O", 0.5572, 0.3789, 0.6461], ["O", 0.5311, 0.3023, 0.3393], ["Mg", 0.9461, 0.452, 0.2314], ["O", 0.9017, 0.9054, 0.8872], ["Mg", 0.5679, 0.789, 0.433], ["O", 0.1823, 0.6764, 0.3891], ["Hf", 0.8038, 0.6999, 0.4909], ["O", 0.5153, 0.6128, 0.7677], ["Hf", 0.1403, 0.6104, 0.5528], ["Mg", 0.768, 0.0184, 0.8507], ["O", 0.2716, 0.4922, 0.4924], ["O", 0.4914, 0.5548, 0.4809], ["O", 0.8627, 0.7539, 0.6694], ["O", 0.8486, 0.5629, 0.1384], ["Mg", 0.6288, 0.932, 0.6464], ["Hf", 0.3052, 0.9867, 0.7725], ["O", 0.9318, 0.05, 0.1279], ["O", 0.2611, 0.5942, 0.699], ["O", 0.2533, 0.0184, 0.6057], ["O", 0.7451, 0.0842, 0.2929], ["Hf", 0.4153, 0.5164, 0.6378], ["Mg", 0.2028, 0.2758, 0.8148], ["O", 0.7634, 0.0467, 0.6841], ["O", 0.8358, 0.308, 0.186], ["O", 0.6154, 0.2717, 0.0854], ["O", 0.7292, 0.7733, 0.351], ["O", 0.0454, 0.1468, 0.3162], ["O", 0.9354, 0.1463, 0.5042], ["O", 0.3312, 0.611, 0.9734], ["Mg", 0.9894, 0.3063, 0.9603], ["Hf", 0.8818, 0.4387, 0.5407], ["O", 0.3203, 0.8082, 0.1223], ["O", 0.497, 0.7139, 0.2854], ["Hf", 0.2031, 0.7791, 0.9786], ["Mg", 0.5636, 0.1437, 0.9672], ["Hf", 0.7124, 0.3711, 0.7787], ["O", 0.2004, 0.0403, 0.1237], ["O", 0.1434, 0.9383, 0.8648], ["O", 0.984, 0.3801, 0.3894], ["O", 0.057, 0.8555, 0.0721], ["O", 0.8546, 0.3136, 0.6797], ["O", 0.0868, 0.3855, 0.1531], ["Hf", 0.022, 0.0275, 0.9736], ["Mg", 0.366, 0.9747, 0.1721], ["Hf", 0.7107, 0.6808, 0.7536], ["Mg", 0.1442, 0.3008, 0.2995], ["O", 0.8014, 0.6741, 0.9095], ["O", 0.1261, 0.4183, 0.9034], ["O", 0.6895, 0.0307, 0.0015], ["Mg", 0.5921, 0.1238, 0.3865], ["O", 0.6212, 0.4564, 0.909], ["O", 0.3379, 0.1578, 0.8294], ["O", 0.7677, 0.5215, 0.6801], ["O", 0.3877, 0.7914, 0.476], ["O", 0.4671, 0.0, 0.6939], ["Hf", 0.2086, 0.4837, 0.0653], ["Hf", 0.2912, 0.1913, 0.053], ["Hf", 0.0069, 0.8418, 0.7412], ["Mg", 0.1011, 0.8224, 0.4371], ["O", 0.7503, 0.5349, 0.4415], ["O", 0.5849, 0.5262, 0.1427], ["O", 0.6477, 0.8472, 0.8122], ["O", 0.0541, 0.4676, 0.6361], ["O", 0.4222, 0.0802, 0.0452], ["O", 0.6544, 0.7484, 0.5841], ["Hf", 0.8694, 0.2189, 0.3528], ["Hf", 0.3928, 0.9745, 0.4872], ["O", 0.1888, 0.9709, 0.3898], ["O", 0.1071, 0.217, 0.6696], ["Hf", 0.4418, 0.674, 0.1214], ["Mg", 0.481, 0.3666, 0.1862], ["Mg", 0.6105, 0.4127, 0.4574], ["Mg", 0.4888, 0.7668, 0.8595], ["O", 0.3381, 0.837, 0.8635], ["Mg", 0.4511, 0.4887, 0.9088], ["O", 0.7605, 0.3052, 0.4602], ["O", 0.8301, 0.3722, 0.928]]}, "run_times": ["r²SCAN and HSE06 on the channel's crystal in our DFT code (8 atoms): 55 s on 16 vCPUs (Intel Xeon).", "melt, quench and vibrations of the glass with PET-MAD, 6 runs (110 atoms): 1,648 to 2,528 s each on 4 vCPUs (AMD EPYC).", "r²SCAN relaxation of the glass in our DFT code, 6 runs (110 atoms): 123 to 495 s each on 16 vCPUs (AMD EPYC, Intel Xeon).", "levels of the glass in our DFT code, once with HSE06 and twice with dielectric-dependent PBE0, 6 runs (110 atoms): 381 to 506 s each on 16 vCPUs (AMD EPYC).", "melt and quench of the insulator on the channel with PET-MAD, 10 runs (244 atoms): 946 to 1,905 s each on 16 vCPUs (AMD EPYC, Intel Xeon).", "r²SCAN relaxation of the stack in our DFT code, 10 runs (244 atoms): 389 to 676 s each on 16 vCPUs (AMD EPYC, Intel Xeon)."]}